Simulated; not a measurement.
{"formula": "SnNbF7", "space_group": "P2_1/m", "property": "refractive index and optical absorption", "method": {"name": "r²SCAN+rVV10 by independent particles, moved to HSE06's gap, without excitons, local fields, phonons or spin–orbit coupling", "program": "dft", "known_error": "In our tests on 54 crystals with direct gaps over 1.2 eV, it missed the refractive index measured below the gap by 3% on average, while Abbe numbers were about a quarter too high, and absorption near the edge was often only half the measured."}, "notes": ["Local fields would lower the index and the absorption most for light polarised perpendicular to its layers. In our tests on four layered semiconductors, that index less the one within the layers was 0.2 to 0.6 too high, so a large birefringence may be half the real one, and a small one many times too small or of the wrong sign.", "The onsets share the error of HSE06's gap. We have no test on such crystals, and in our tests on other compounds of early transition metals HSE06 was usually wider than the measured gap, mostly an edge of absorption, by 0.4 to 1.0 eV.", "Coordinates of k are in the reciprocal axes of the conventional cell.", "The remaining notes are on the crystal's structure and ground state.", "The gap of a halide in r²SCAN+rVV10 is typically 25 to 35% too narrow, by our tests."], "values": {"refractive_index_at_long_wavelengths": 1.79, "electronic_permittivity": 3.21, "refractive_index_at_589_nm": 1.83, "refractive_index_at_589_nm_by_polarisation": {"at 24° from c": 1.82, "at 20° from a": 1.83, "along b": 1.84}, "birefringence_at_long_wavelengths": 0.015, "birefringence_at_589_nm": 0.016, "abbe_number": 29, "onset_of_direct_absorption_at_1_per_μm_eV": 4.48, "onset_above_band_gap_eV": 0.06, "onset_of_direct_absorption_at_10_per_μm_eV": 4.54, "direct_absorption_at_589_nm_per_μm": 0, "efficiency_of_an_ideal_solar_cell_0.5_μm_thick_by_direct_absorption_percent": 0.0}, "structure": {"cell": {"a": 4.877, "b": 7.264, "c": 6.731, "beta": 93.69}, "sites": [["Sn", "2e", 0.0503, 0.25, 0.1698], ["Nb", "2e", 0.5428, 0.25, 0.7015], ["F", "2e", 0.3773, 0.25, 0.4175], ["F", "2e", 0.404, 0.25, 0.9849], ["F", "2e", 0.8494, 0.25, 0.5447], ["F", "4f", 0.2014, 0.571, 0.1486], ["F", "4f", 0.3193, 0.0399, 0.6942]], "relaxed_in": "r²SCAN+rVV10", "starting_structure": "a guess, made by putting other elements into another crystal's structure, and relaxing or resizing it with learned potentials"}, "ground_state": {"method": "r²SCAN+rVV10", "program": "dft", "energy_above_hull_meV_per_atom": 0, "magnetic_order": "none"}, "notes_on_the_results": {"notes": ["Every transition is moved up by 0.90 eV, which makes the least direct gap 4.48 eV, as in HSE06. The band gap in HSE06 is 4.42 eV, and without phonons nothing is absorbed between the two.", "The transition across r²SCAN+rVV10's least direct gap, at the zone-boundary point k = (0.5, 0, −0.5), is weak: its Kane energy 2|p|²/m is 0.38 eV, as a mean over polarisations. The first transition at that point whose mean Kane energy is 1 eV or more lies 1.41 eV higher. But absorption is strong just above that gap, so the transition across the least direct gap doesn't describe the edge.", "The polarisations' onsets lie close together: their spread, from where one reaches 1 per μm to where all do, is 0.05 eV.", "Up to 11 eV, the mean ε₂, smoothed, has peaks of 1.6 at 4.8 eV, 3.6 at 6.0 eV, 4.5 at 8.0 eV and 3.6 at 10.5 eV."]}, "run_times": {"this_property": ["HSE06 single point with band energies (18 atoms, 24 k-points, bands at 6 k-points): 26 s on 16 vCPUs (AMD EPYC).", "r²SCAN+rVV10 single point with independent-particle optics, 2 runs (18 atoms, 72 k-points): 26 s (1 k-point for the optics, 41 empty bands) and 7.8 min (63 empty bands) on 4 vCPUs (AMD EPYC).", "Together these used 40 vCPU-minutes."]}}